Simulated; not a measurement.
{"material": "amorphous Ge₂₉Sb₁₄Se₅₇", "nominal_atomic_percent": {"Ge": 29.0, "Sb": 14.0, "Se": 57.0}, "how_its_cells_were_made": "A learned potential (a NEP) cooled 6 melts of about 100 atoms (starting temperature 1200 K) at 0.7 K/ps, under 0.3 GPa, and another, PET-MAD, annealed them. VASP, in r²SCAN+rVV10 without spin, then relaxed each glass's atoms and volume at 0 K. The melts were cooled under a load, which was chosen to bring six trial glasses near their measured densities. So fast a quench leaves more disorder than a real glass has, and the composition may really crystallise or unmix.", "cell": "Number 4 of 6. One cell's values scatter about the glass's.", "atoms_in_the_cell": {"Ge": 29, "Sb": 14, "Se": 57}, "structure": {"method": "A learned potential's quench, last relaxed in r²SCAN+rVV10 by our DFT code.", "cubic_cell_side_angstrom": 14.101, "positions_angstrom": {"Ge": [[3.49, 5.32, 5.52], [2.93, 8.76, 0.24], [1.7, 10.65, 10.21], [8.64, 11.83, 9.5], [5.25, 8.98, 11.07], [6.93, 4.89, 1.6], [13.91, 3.2, 12.53], [4.51, 12.8, 5.0], [9.09, 5.28, 0.41], [7.25, 8.43, 7.49], [12.55, 2.74, 2.03], [13.21, 6.98, 7.38], [8.78, 12.68, 3.36], [13.6, 3.56, 4.15], [4.76, 11.68, 8.43], [10.98, 8.3, 14.05], [0.36, 8.54, 13.68], [10.62, 1.44, 4.02], [11.99, 2.68, 9.07], [6.38, 11.66, 3.77], [5.62, 6.53, 11.7], [1.21, 7.89, 4.54], [4.14, 13.03, 10.4], [6.01, 12.51, 12.01], [3.18, 4.83, 3.04], [1.07, 11.72, 3.45], [7.53, 5.04, 5.31], [6.61, 12.43, 0.31], [2.15, 6.15, 11.81]], "Sb": [[9.33, 4.37, 11.17], [4.78, 1.66, 1.59], [11.99, 11.85, 1.74], [7.86, 8.4, 3.22], [11.07, 10.65, 6.7], [7.01, 1.03, 9.14], [12.26, 12.87, 9.75], [1.05, 0.69, 0.8], [1.12, 4.04, 9.18], [10.47, 12.88, 13.38], [2.51, 1.34, 5.88], [12.59, 8.79, 10.42], [6.13, 4.77, 8.68], [11.25, 4.15, 6.86]], "Se": [[6.88, 3.42, 10.85], [5.58, 3.63, 0.09], [3.87, 6.07, 9.89], [13.29, 4.37, 0.38], [2.38, 9.78, 3.64], [10.65, 13.07, 7.68], [7.16, 10.47, 11.33], [5.63, 6.29, 6.05], [10.6, 6.58, 1.7], [9.76, 3.24, 13.46], [2.73, 13.45, 3.48], [5.88, 6.93, 2.21], [12.78, 7.07, 12.64], [1.24, 6.33, 2.76], [12.98, 9.16, 1.44], [0.51, 7.58, 9.19], [8.73, 11.27, 0.36], [7.67, 0.03, 11.48], [2.1, 3.57, 12.01], [10.43, 3.58, 3.0], [6.07, 9.51, 4.77], [13.59, 10.91, 8.65], [3.74, 6.53, 13.64], [3.6, 10.17, 12.37], [11.02, 6.55, 8.14], [13.09, 8.26, 5.36], [1.83, 2.71, 3.72], [12.56, 1.63, 5.44], [3.27, 3.54, 7.2], [8.83, 0.39, 5.1], [8.99, 6.87, 5.05], [0.46, 12.17, 0.96], [8.36, 3.68, 7.05], [9.79, 10.61, 4.45], [11.22, 0.47, 1.86], [10.4, 1.44, 10.19], [8.75, 6.62, 12.57], [6.98, 3.52, 3.57], [6.8, 12.6, 7.65], [4.82, 9.28, 8.65], [13.6, 0.85, 12.77], [10.74, 11.3, 11.27], [5.03, 1.0, 5.44], [3.4, 0.51, 13.77], [4.45, 1.12, 9.57], [1.87, 13.05, 10.86], [14.03, 10.33, 12.01], [5.25, 11.08, 1.67], [2.52, 7.31, 6.42], [13.27, 12.16, 4.58], [3.09, 11.96, 6.76], [9.33, 9.59, 8.52], [7.56, 6.77, 9.42], [12.78, 4.39, 10.67], [0.08, 1.66, 8.76], [13.99, 4.8, 6.78], [7.08, 0.44, 1.29]]}}, "density": {"method": "The volume that VASP's r²SCAN+rVV10 gave after the learned potential's quench.", "known_error": "It was about 4% under the measured density in 32 chalcogenide glasses and films.", "g_per_cm3": 4.92}, "thermal_conductivity": {"method": "Calculated by the harmonic theory of Allen and Feldman, in r²SCAN+rVV10 without spin, by our plane-wave PAW DFT code. That relaxed the cell's atoms again at its volume, to 0.003 eV/Å, and found its force constants by perturbation theory, at 300 eV and Γ. They were interpolated to 4×4×4 wavevectors, with the long-ranged forces of the Born charges. A mode's diffusivity sums its couplings to the others by the heat flux, and we gave that sum's delta function a Gaussian's standard deviation of 0.38 meV, which is four spacings of the lower half of the modes. The modes have Bose–Einstein statistics, and the structure is frozen at every temperature. Anharmonicity, the long free paths of sound waves, any electrons' heat and a film's interfaces are left out.", "known_error": "It usually reads low, and it failed its check on changes. For about 35 chalcogenide glasses and films at room temperature, it gave a median of about 0.75 of the measured value, and 0.6 to 1.15 for eight in ten. Most bulk selenides read about 0.7, as did Ge₂Sb₂Te₅, the best-measured film, while one laboratory's films and two Te-rich glasses mostly read high. It followed the changes among bulk Ge–Ga–Se glasses, but among like tellurides it did worse than assuming none. Other temperatures are unchecked, and many such glasses soften or crystallise below 600 K.", "at_300_k_w_per_m_k": 0.2, "along_x_y_and_z_at_300_k_w_per_m_k": [0.2, 0.202, 0.197], "by_temperature_w_per_m_k": {"100 K": 0.179, "150 K": 0.191, "200 K": 0.196, "250 K": 0.198, "300 K": 0.2, "400 K": 0.201, "500 K": 0.202, "600 K": 0.202}}, "dielectric_response": {"method": "Perturbation theory in r²SCAN+rVV10 by our DFT code, on one shifted k-point, with the ions' part from the harmonic modes at Γ. One soft mode can dominate that part in a cell.", "known_error": "These weren't checked against measurements, and defect levels in a quenched cell's gap can inflate them. In 99 chalcogenide cells the electronic constant was a median 6% above that of a method in VASP, and the static one 9%. In this cell, the program warned that the k-points may be too few for this response.", "electronic_dielectric_constant": 10.4, "static_dielectric_constant": 28.4, "mean_born_charges_e": {"Ge": 2.28, "Sb": 3.33, "Se": -1.98}}, "run_times": ["r²SCAN+rVV10 relaxation, perturbation theory with a field and Allen–Feldman sums in our DFT code (100 atoms): 1,157 s on 16 vCPUs (AMD EPYC)."]}